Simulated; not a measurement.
{"formula": "K3SiTe3", "space_group": "C2/m", "property": "Seebeck coefficient against doping and temperature", "of": {"carriers": "holes"}, "method": {"name": "Boltzmann equation at a constant relaxation time, on r²SCAN's bands with spin–orbit coupling and without rVV10", "program": "The DFT code and BoltzTraP2 26.3.1", "known_error": "In our only tests with gaps over 1 eV in r²SCAN, on three oxides and TiCoSb, whose gaps reach 2.2 eV, it fell short of all 14 measured coefficients, typically by a third."}, "notes": ["BoltzTraP2 interpolated the bands from 231 k-points that symmetry leaves distinct, and misses further points near the edges by about 1 meV.", "Each mass is that of one parabolic band with as many holes and the same conductivity or Seebeck coefficient.", "The values without an axis are for grains of all orientations side by side. In so low a symmetry the axes are the conductivity's principal ones, which are found anew at each doping and temperature.", "While one sign of carrier conducts, the coefficient depends on how the relaxation time changes with energy, and not on its length. The second set of values has scattering in proportion to the density of states, which in doped crystals missed measurements by more, nearly always falling short, and sometimes had the wrong sign.", "The highest power factor is sought among the dopings of 10¹⁷ to 10²¹ per cm³ that give the coefficient the carriers' own sign, and leave the Fermi level within 0.5 eV of the gap.", "Doping only moves the Fermi level in the static crystal's bands, which is crude at 10²¹ per cm³. Phonon drag and polarons are left out, and whether the crystal can be so doped or so heated isn't calculated.", "The remaining notes are on the crystal's structure and ground state.", "The gap in r²SCAN+rVV10 is typically 20 to 30% too narrow, by our tests."], "values": {"net_doping_per_cm3": [1e+18, 1e+19, 1e+20, 1e+21], "seebeck_coefficient_microvolt_per_K": {"300 K": [504, 309, 136, 38], "600 K": [610, 413, 224, 72], "900 K": [674, 476, 282, 108]}, "seebeck_coefficient_with_scattering_by_density_of_states_microvolt_per_K": {"300 K": [436, 243, 74, -36], "600 K": [534, 337, 146, -13], "900 K": [598, 400, 205, 26]}, "seebeck_coefficient_by_axis_microvolt_per_K": {"best conducting": {"300 K": [506, 311, 137, 48], "600 K": [613, 415, 227, 81], "900 K": [679, 481, 287, 115]}, "second": {"300 K": [502, 307, 135, 24], "600 K": [604, 407, 217, 57], "900 K": [664, 466, 271, 94]}, "third": {"300 K": [502, 307, 136, 27], "600 K": [614, 417, 227, 65], "900 K": [674, 476, 281, 106]}}, "conductivity_over_relaxation_time_1e18_per_ohm_m_s": {"300 K": [0.024, 0.24, 2.1, 10], "600 K": [0.016, 0.16, 1.4, 7.9], "900 K": [0.01, 0.1, 0.94, 6.1]}, "conductivity_over_relaxation_time_by_axis_1e18_per_ohm_m_s": {"best conducting": {"300 K": [0.038, 0.38, 3.4, 17], "600 K": [0.025, 0.25, 2.3, 13], "900 K": [0.016, 0.16, 1.5, 10]}, "second": {"300 K": [0.023, 0.22, 1.9, 8.6], "600 K": [0.014, 0.14, 1.3, 6.5], "900 K": [0.0087, 0.086, 0.81, 4.9]}, "third": {"300 K": [0.013, 0.12, 1.1, 4.7], "600 K": [0.0083, 0.082, 0.75, 3.9], "900 K": [0.0053, 0.053, 0.49, 3.1]}}, "fermi_level_below_the_valence_band_top_eV": {"300 K": [-0.09, -0.03, 0.05, 0.2], "600 K": [-0.25, -0.13, 0.0, 0.17], "900 K": [-0.44, -0.27, -0.08, 0.13]}, "conductivity_mass_in_electron_masses": {"300 K": [1.2, 1.2, 1.3, 2.8], "600 K": [1.8, 1.8, 2.0, 3.6], "900 K": [2.8, 2.8, 3.0, 4.6]}, "seebeck_mass_in_electron_masses": {"300 K": [1.1, 1.1, 1.1, 1.3], "600 K": [1.2, 1.2, 1.3, 1.2], "900 K": [1.4, 1.4, 1.4, 1.3]}, "highest_power_factor_over_relaxation_time_1e10_W_per_m_K2_s": {"300 K": 3.9, "600 K": 7.8, "900 K": 9.5}, "doping_at_that_power_factor_per_cm3": {"300 K": 9e+19, "600 K": 2e+20, "900 K": 3e+20}, "seebeck_coefficient_at_that_power_factor_microvolt_per_K": {"300 K": 146, "600 K": 170, "900 K": 184}, "gap_of_these_bands_eV": 2.14}, "structure": {"cell": {"a": 9.602, "b": 13.567, "c": 8.82, "beta": 116.99}, "sites": [["K", "4e", 0.25, 0.25, 0], ["K", "4h", 0, 0.1579, 0.5], ["K", "4i", 0.2923, 0, 0.3249], ["Si", "4i", 0.3921, 0, 0.8605], ["Te", "4i", 0.1361, 0, 0.8783], ["Te", "8j", 0.0977, 0.3483, 0.2983]], "relaxed_in": "r²SCAN+rVV10", "starting_structure": "a measured one from the Crystallography Open Database"}, "ground_state": {"method": "r²SCAN+rVV10", "program": "dft", "energy_above_hull_meV_per_atom": 0, "magnetic_order": "none"}, "notes_on_the_results": {"notes": ["The bands have a gap of 2.14 eV, against a gap of 2.21 eV without spin–orbit coupling.", "Within 0.3 eV of their top, the valence bands have maxima at the zone-boundary point k = (0, 1, 0) (one valley) and at a point near k = (0.3, 1, −0.08) (2 valleys, 0.30 eV lower). Here k is in the reciprocal axes of the conventional cell. Valleys with a barrier of under 15 meV between them count as one."]}, "run_times": {"this_property": ["r²SCAN single point (14 atoms, 3×3×3 k-mesh): 11 s on 4 vCPUs (AMD EPYC).", "r²SCAN single point (14 atoms, 84 k-points): 10 s on 16 vCPUs (AMD EPYC).", "r²SCAN single point with band energies, 3 runs (14 atoms, 3×3×3 k-mesh): from 10 s (bands at 27 k-points) to 11 s (bands at 77 k-points) on 16 vCPUs (AMD EPYC), summing to 31 s.", "r²SCAN+SOC single point with band energies, 3 runs (14 atoms, 3×3×3 k-mesh): from 32 s (bands at 30 k-points) to 2.1 min (bands at 170 k-points) on 16 vCPUs, summing to 3.5 min.", "BoltzTraP2, band interpolation and Boltzmann transport (14 atoms, 12 bands, 231 irreducible k-points): 4 s on 4 vCPUs (AMD EPYC).", "BoltzTraP2, band interpolation and search for valleys (14 atoms, 12 bands, 231 irreducible k-points): 2 s on 4 vCPUs (AMD EPYC).", "Together these used 67 vCPU-minutes."]}}